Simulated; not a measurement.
{"formula": "La8AuZn2", "space_group": "C2/m", "property": "optical response and colour of a metal", "method": {"name": "r²SCAN", "program": "dft", "known_error": "In our tests on 21 metals, its reflectance near 633 nm missed the measured one by 4 percentage points in the median, but by 19 to 28 in copper, TiN and AuAl₂, and in an earlier test by 38 in VN."}, "notes": ["The spectrum is that of independent particles, without local fields or spin–orbit coupling. The free electrons' damping isn't calculated, but taken as 0.1 eV. The transitions between bands are smeared by 0.1 eV, and their lifetimes, which would smooth peaks and dips, are left out.", "A reflectance is a flat surface's at normal incidence, and the colour is that of its mirror reflection in daylight. They and ε are means over polarisations. The film is free-standing and has that mean ε, and the sunlight is AM1.5G. The sphere is far smaller than the wavelength, and a value for a range is a mean over photon energy.", "r²SCAN misplaces the f levels of La, so the transitions from or to them are unreliable.", "The lowest plasmon is taken as the first energy at which ε₁ rises through zero with an ε₂ under 2, or under 5 if that zero is sharp. The strongest peak of energy loss can lie far higher. Over 8 eV ε₁ often grazes zero, so the plasmon can be many eV wide, and another zero could have counted. Its energy hasn't been tested against measurement."], "values": {"unscreened_plasma_energy_of_free_electrons_eV": 2.34, "least_unscreened_plasma_energy_over_polarisations_eV": 2.05, "polarisation_of_plasmon_and_onset": "in the direction in which the crystal conducts best", "lowest_plasmon_eV": 10.59, "interband_onset_eV": null, "reflectance_percent": {"450 nm": 66, "550 nm": 70, "633 nm": 68, "650 nm": 68}, "permittivity_at_633_nm": {"ε1": -13, "ε2": 24}, "interband_ε2": {"0.5 eV": 94, "0.75 eV": 68, "1 eV": 50, "1.25 eV": 41, "1.5 eV": 36, "2 eV": 23, "3 eV": 8.3, "5 eV": 5.0}, "plasmonic_quality_−ε1/ε2_at_633_nm": 0.53, "colour_CIELAB": {"L*": 87, "a*": -2, "b*": 2, "C*": 3}, "sunlight_absorbed_by_an_opaque_piece_percent": 32, "daylight_through_a_10_nm_film_percent": 21, "width_of_hyperbolic_range_eV": 0.0, "absorption_of_a_small_sphere_in_water_um2_per_um3": {"400 to 700 nm": 17, "700 to 1350 nm": 3.7}, "mean_interband_ε2_from_800_to_2500_nm": 55}, "structure": {"cell": {"a": 18.828, "b": 5.353, "c": 6.956, "beta": 100.68}, "sites": [["La", "4i", 0.0891, 0, 0.4451], ["La", "4i", 0.1626, 0, 0.9533], ["La", "4i", 0.2999, 0, 0.6867], ["La", "4i", 0.4712, 0, 0.2292], ["Au", "2a", 0, 0, 0], ["Zn", "4i", 0.3053, 0, 0.2555]], "relaxed_in": "r²SCAN", "starting_structure": "a calculated one from the Alexandria database"}, "ground_state": {"method": "r²SCAN", "program": "dft", "energy_above_hull_meV_per_atom": 29, "magnetic_order": "none"}, "notes_on_the_results": {"notes": ["The free electrons' plasma energy is 2.34 eV (2.6 along b, 2.4 at 12° from c and 2.0 at 23° from a). The plasmon is given for light polarised in the direction in which the crystal conducts best. With the transitions between bands, the lowest plasmon lies at 10.59 eV, where that polarisation's ε₁ rises through zero and ε₂, with the free electrons' part, is 0.73.", "For light polarised in the direction in which the crystal conducts best, the ε₂ of the transitions between bands is already over 1 at 0.3 eV, the lowest energy that is looked at, so no onset is given. A clear window, in which it stays under 1 just above the plasmon, is looked for only where the plasmon lies under 5 eV.", "At 633 nm, depending on the polarisation, the reflectance runs from 66 to 69%, a contrast of 3 points.", "The absorption of a small sphere of it in water has no strong, clear peak between 0.5 and 5 eV, but rises to 100 μm² per μm³ by 5 eV. The sphere's plasmon needs ε₁ near −3.5 and a small ε₂.", "From 0.45 eV to 0.62 eV, ε₁ is negative for one polarisation and positive for another. But to count as hyperbolic it has to be larger in size than ε₂ in both, and no such range is 0.05 eV wide. Within that stretch it comes nearest at 0.56 eV, where ε is −8.4 + 81i along b and 4.6 + 93i at 32° from c."]}, "run_times": {"this_property": ["r²SCAN single point with independent-particle optics (11 atoms, 196 k-points, 256 bands, k·p interpolation between the k-points): 93 s on 16 vCPUs (AMD EPYC)."]}}